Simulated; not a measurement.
{"formula": "Au2CuGa", "space_group": "Fm-3m", "property": "relaxed structure and formation energy", "method": {"name": "r²SCAN", "program": "dft", "known_error": "On alloys and other crystals with few anions or none in our tests, it missed measured formation enthalpies by 0.05 eV per atom and volumes by 1.5% on average. Its competing phases and elements may have used any of our builds. Put on one zero, their energies agreed within 0.13 meV per atom in nine of ten, but about one magnetic run in fifty ended in another state."}, "notes": ["A learned potential took the relaxation's first steps, and DFT finished it. No distortion of lower symmetry was looked for, except any that an order of spins or orbitals brings, so the crystal may be unstable against one.", "The values with spin–orbit coupling rest on a further run, with no atom moved. All the others leave it out.", "The hull is built from a list of measured and predicted phases of these elements, in the same method. Most of those were relaxed by a learned potential and then loosely by DFT, which in a few left the potential's cell as it was.", "In our tests the cohesive energies of 22 transition metals missed by 0.4 eV per atom on average, and a compound carries its elements' errors in proportion.", "The states at the Fermi level are averaged over about 0.1 eV.", "The formation energy is relative to fcc Au, fcc Cu and α-Ga.", "Our list of phases has no other structure of this formula, so none was compared."], "values": {"formation_energy_eV_per_atom": -0.082, "energy_above_hull_meV_per_atom": 55, "cohesive_energy_eV_per_atom": 3.48, "band_gap_eV": 0.0, "states_at_fermi_level_per_eV_per_atom": 0.27, "unenhanced_sommerfeld_coefficient_mJ_per_K2_per_mol_of_atoms": 0.62, "density_g_per_cm3": 14.22, "volume_Å3_per_atom": 15.39, "magnetic_order": "none", "formation_energy_with_spin_orbit_eV_per_atom": -0.09, "band_gap_with_spin_orbit_eV": 0.0, "states_at_fermi_level_with_spin_orbit_per_eV_per_atom": 0.27, "dimensions_of_bonding": 3, "is_polar": false, "nearest_neighbours_Å": {"Au–Cu": 2.71, "Au–Ga": 2.71}, "neighbours": {"Au": "4 Cu at 2.71 Å, 4 Ga at 2.71 Å and 6 Au at 3.13 Å", "Cu": "8 Au at 2.71 Å and 6 Ga at 3.13 Å", "Ga": "8 Au at 2.71 Å and 6 Cu at 3.13 Å"}, "lowest_mixture_of_other_formulas": [{"formula": "CuAu", "space_group": "P4/mmm", "share_of_atoms": 0.5, "formation_energy_eV_per_atom": -0.055, "structure_is_from": "the Materials Project"}, {"formula": "AuGa", "space_group": "Pnma", "share_of_atoms": 0.5, "formation_energy_eV_per_atom": -0.219, "structure_is_from": "the Materials Project"}], "energy_above_that_mixture_meV_per_atom": 55}, "structure": {"cell": {"a": 6.267}, "sites": [["Au", "8c", 0.25, 0.25, 0.25], ["Cu", "4a", 0, 0, 0], ["Ga", "4b", 0.5, 0.5, 0.5]], "relaxed_in": "r²SCAN", "before_relaxation": {"source": "a calculated one from the Alexandria database", "space_group": "Fm-3m", "cell": {"a": 6.351}, "sites": [["Au", "8c", 0.25, 0.25, 0.25], ["Cu", "4a", 0, 0, 0], ["Ga", "4b", 0.5, 0.5, 0.5]]}}, "notes_on_the_results": {"notes": ["The relaxed crystal is itself among the listed phases, one built by analogy with a form of Au₂CuAl.", "No lower state came from starting with parallel spins."]}, "run_times": {"relaxation_and_ground_state": ["The learned potential PET-MAD, first guess at the structure, which DFT may not use (4 atoms): 8 s on 4 vCPUs (AMD EPYC).", "r²SCAN single point, 4 runs (4 atoms): from 3 s (5×5×5 k-mesh, spin-polarised) to 4 s (8×8×8 k-mesh, spin-polarised, light settings) on 4 vCPUs (AMD EPYC), summing to 13 s.", "r²SCAN relaxation, 2 runs (4 atoms): 5 s (9×9×9 k-mesh, 5 steps) and 10 s (15×15×15 k-mesh, 6 steps) on 4 vCPUs (AMD EPYC).", "r²SCAN single point with band energies (4 atoms, 9×9×9 k-mesh, bands at 132 k-points): 4 s on 4 vCPUs (AMD EPYC).", "r²SCAN single point with density of states (4 atoms, 13×13×13 k-mesh): 5 s on 4 vCPUs (AMD EPYC).", "r²SCAN+SOC single point with density of states (4 atoms, 13×13×13 k-mesh): 26 s on 16 vCPUs (Intel Xeon).", "Together these used 9.9 vCPU-minutes."]}}